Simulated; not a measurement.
{"title": "Selective deposition: Ru(EtCp)₂ [bis(ethylcyclopentadienyl)ruthenium] on a layer of the inhibitor aniline on bare Ru(10-10)", "layer": {"each_molecule_binds_by": "aniline → C₆H₆N* + ½ H₂", "molecules_in_the_full_cell": 3, "molecules_per_nm2": 3.3, "note": "The layer is taken as given here, whether or not it would form and last at a process's temperature."}, "notation": "A star marks what is bound to the surface, and an inhibitor's group is written as its formula in square brackets.", "series": [{"series": "Selective deposition: Ru(EtCp)₂ [bis(ethylcyclopentadienyl)ruthenium] on a layer of aniline on each surface", "what_changes": "the surface"}, {"series": "Selective deposition: each precursor on a layer of aniline on bare Ru(10-10)", "what_changes": "the precursor"}, {"series": "Selective deposition: Ru(EtCp)₂ [bis(ethylcyclopentadienyl)ruthenium] on a layer of each inhibitor on bare Ru(10-10)", "what_changes": "the inhibitor"}], "method": {"slab": "The slab was cut from the bulk crystal, with 8 atomic layers. The lowest 4 are held at the bulk's places. Learned potentials proposed the layer's packing. For this record DFT relaxed all but the 32 held atoms of the slab's 103 (Ru₆₄C₁₈H₁₈N₃), in a periodic cell of 10.79 by 10.07 Å at 122° (0.92 nm²) that is 32.5 Å high. Those atoms and that height are the full layer's.", "dft": "Plane-wave PAW DFT, with a cutoff of 510 eV (around which the plane waves fade out), a 3×3 mesh of k-points centred on Γ, Gaussian smearing of 0.2 eV and a dipole correction. Each gas is one molecule in a box, at the same cutoff. Structures were converged on r²SCAN+rVV10's own forces, to 0.05 eV/Å, or at worst 0.1, unless a doubt says otherwise, by our optimiser, in which a learned potential only chooses the next point. Each energy is then a single point with a search for lower electronic states, magnetic ones included. The values in optB88-vdW and rev-vdW-DF2 are such single points on r²SCAN+rVV10's structures, and not those methods' own minima or saddles.", "search": "The structures were proposed by the potential PET-MAD (PET-MAD-S 1.6, learned from r²SCAN without spin), with D3(BJ) added. For binding, the whole precursor was dropped on the layer from up to 32 starts, and the lowest were briefly annealed with the layer. A reaction's own start counts as bound too, unless the potential's way in to it has a hump that would hinder it. A lower start behind such a hump is noted, or listed as a reaction if it binds by over 1.8 eV. Each search's energies count from the lowest, in DFT, of a few forms of the layer alone, among them any lower one that it had itself made. These reactions were searched, unless a note says otherwise: the sort that is fastest on the clean face and up to two others, at the roomiest places that the layer leaves, and the likeliest of a few sorts of attack on the inhibitor. For each, the precursor was lowered into the layer from up to 32 starts, held with its bonds half made, and annealed. The lowest structures were climbed to saddles, or scanned along those bonds. Where the top was low, the precursor was also drawn back out by stages, to look for a higher point on its way in. DFT then converged the best path's top and its products, but didn't follow the path between them. A saddle has a negative curvature in DFT along the reacting bonds, and may have soft unstable motions besides. Where none was reached, the top is a structure that springs held, without the springs' energy, which can lie above or below the true saddle. Where the way in has a top too, the values are for the one whose free energy at 500 K is estimated to be higher, and each rate takes whichever is higher by its own method and temperature. A second learned potential also annealed some of the best structures, and its structure is used where DFT found that clearly lower. A lower pose or path, or another reaction altogether, may exist.", "states": "All of these are r²SCAN+rVV10's, unless a key names another method. An atom's number is its place in the cell, and a bonded neighbour is any atom within about 1.3 times the sum of the covalent radii, which at a saddle can be a mere contact. Energies count from the surface before the step, with any arriving gas far away. Atoms' moments are Hirshfeld's. The dipole is the whole cell's, and is positive where its positive end is on top. The room above a site is the mean distance to the inhibitors' nearest heavy atom from points 1.5, 3 and 4.5 Å above it, each counted up to 6 Å. Positions are those of the precursor and the atoms that hold it, with the vacuum along +z.", "rates": "Rates are by transition-state theory, from each named method's energies on r²SCAN+rVV10's structures, with a value for each temperature. The spread is the range of the methods' logarithms. rev-vdW-DF2 and optB88-vdW are close kin, so their agreement shows little. Gases are ideal, with their translation, rigid rotation, symmetry number and spin. Estimated vibrations come from a rule of ours, which turns a gas's rigid motions into soft vibrations and is fitted to calculated ones, so their prefactors are only typical ones. On 919 calculated states, most of them outside that fit, it misses the free energy's thermal part by 12% on average (about 13-fold in a rate at 280 °C), and by far more with bulky ligands, so it's shifted to match a like calculated state where there is one. For a bulky precursor that is bonded or reacting on an insulator's layer, that shift instead comes from fits of ours to how tightly its structure is held, made on about 4,000 calculated states. With each face left out in turn, they miss those states' thermal part by 5% on average (about threefold in a rate at 250 °C). They're less sure in the most crowded states, and at a top that is no saddle. On a conductor's layer the same fits are used, and are less sure, since they were made on insulators. They're corrected there by half of their mean miss on the clean face, for that precursor or else for others. Every site is taken to cover 0.2 nm², to match the calculated one, to ignore its neighbours and to trap each molecule that strikes it while it's empty. Desorption follows from that by detailed balance. “At once” marks a constant over kT/h, about 10¹³ s⁻¹, where this theory fails and no spread is given. A reaction's rate is how fast an unreacted site is converted for good, if that were its only reaction. A product can fall back until its by-product leaves, or until a further step uses it up, which is assumed to take a second. Only the time that a site spends unreacted is counted, so a rate can exceed that step's. An H atom that splits off an arriving molecule on a metal is assumed not to return. The rate includes the wait for a molecule, so it can't exceed the collisions, and methods that all reach that limit may still differ on the barrier. Tunnelling, other conformers and a weakly bound molecule's free gliding are left out, so the spread isn't the whole error. These are single steps on an ideal face, and not rates of growth."}, "known_errors": ["This method's transition states missed our check against measurements: r²SCAN+rVV10 put 18 of 19, mostly of small molecules on silicon and metals, lower against the gas than experiments do, and was off by 0.38 eV on average (76% of their mean size, or 3.7 decades in a rate at 250 °C), and rev-vdW-DF2 by 0.30 eV (59%). A second check judged r²SCAN+rVV10's mean errors by pass marks that we fixed beforehand. Its measurements are mostly of small molecules, and its desorptions mostly of weakly bound ones, near 200 K. The 55 free-energy barriers to desorption from metals were 22% off, mostly too high, which passes, but is no better than guessing one value for all (rev-vdW-DF2 was 30% off, mostly too low, and misses). Without Au and Ag r²SCAN+rVV10's error is 32%, which would miss. The 31 on bare oxides and graphite were 18% off, which passes (rev-vdW-DF2 was 29% off, and misses). The 20 prefactors of desorption were 1.5 decades off, mostly too high, which only just passes, but is no better than guessing one value for all. The 16 free-energy barriers to a first reaction on metals were 26% off, mostly too low, which misses (rev-vdW-DF2 was 26% off, mostly too low, and misses). The 14 free-energy barriers to a layer's decomposition on metals were 51% off, mostly too high, which misses, and is no better than guessing one value for all (rev-vdW-DF2 was 50% off, and misses). The worst was four times too high, in a perfect layer that left its fragments no free site, and 3 more layers gave no value. The 10 chances that a precursor reacts at a collision were 4.2 decades off, too high in 8, which misses, and is no better than guessing one value for all (rev-vdW-DF2 was 4.0 decades off, too high in 8, and misses). About half of those references are our estimates from the dose that saturates a face, whereas the calculation is for its best site. The 12 chances that H₂ or CH₄ reacts at a collision with a metal were 1.6 decades off, too high in 12, which passes (rev-vdW-DF2 was 1.0 decades off, too high in 10, and passes). The 43 full layers' densities were 27% off, which misses. On metals the outcome was right for 42 of 43 molecules that react on heating, and 18 of 27 that leave whole, which misses. Another 5 of its slowest cases hadn't ended. No rate was checked for a precursor of Mo, Ru or Hf, on a native oxide, or for any precursor on a layer.", "The layer is one packing in a small periodic cell, on an ideal slab, and a missing molecule repeats in every cell. A real layer has a range of gaps, and boundaries and dirt, and can spread aside to make room. A co-reactant can also change it, as by hydrolysing a silane's remaining ligands. So these numbers don't say whether a real film grows. No barrier in a layer has been checked against a measurement.", "Forty cases on layers were searched again, from another seed and with twice the effort. In r²SCAN+rVV10, 76 bound states moved by 0.06 eV on average (5% of the binding), and three were lower by 0.2 to 0.9 eV. 126 reactions' tops moved by 0.15 eV (13% of their mean distance from the gas's level): 12 were lower by 0.2 to 1.3 eV, and 14 higher by 0.2 to 1.0. So the fastest rate at 250 °C moved over a hundredfold on 17 of 75 faces. Both searches share their potentials and their rules for sites, and can miss the same path.", "Outside the rates, energies are electronic ones, extrapolated to no smearing, with no zero-point, thermal or entropy terms and no spin–orbit coupling. They hold for this slab and coverage, and the slab's size wasn't varied for this case.", "These are calculated steps on ideal slabs, and no forecast of whether or where a film grows, even where the methods agree. A rule that we built on such steps called 22 of 50 published cases of selective deposition rightly (44%), where always saying “no selectivity” gets 25."], "doubts": ["Some of these results are doubtful; see the notes after them."], "on_the_full_layer": {"the_layer_alone": {"room_above_the_roomiest_site_Å": 2.2, "moments_muB": {"cell": -0.03}, "work_function_eV": 3.46, "cell's_moment_by_method_muB": {"r²SCAN+rVV10": 0.0, "rev-vdW-DF2": 0.0, "optB88-vdW": 0.0}, "dipole_e_Å": 0.72}, "binding": {"doubts": ["Some of these results are doubtful; see the notes after them."], "value": {"quantity": "adsorption energy of the whole precursor, which is negative where it binds", "eV": {"r²SCAN+rVV10": -1.04, "optB88-vdW": -1.27, "rev-vdW-DF2": -0.91}, "agreement": "The slab's 3 methods with dispersion agree on the sign, and span 0.36 eV, or 35% of r²SCAN+rVV10's value."}, "held_by": "no bond or hydrogen bond, going by distances", "shortest_distances_Å": {"its H to an inhibitor's C": 2.43}, "height_of_its_Ru_above_the_undisturbed_layer's_highest_heavy_atom_Å": 1.6, "bader_charge_of_the_bound_molecule_e": -0.02, "notes": ["In optB88-vdW the atoms' moments differ much from r²SCAN+rVV10's in the bound precursor and the layer alone.", "In rev-vdW-DF2 the atoms' moments differ much from r²SCAN+rVV10's in the bound precursor and the layer alone."], "notes_on_the_results": {"doubts": ["The bound precursor comes within 2.6 Å of its periodic image, so its energy includes that contact."]}}, "reactions": [{"sort": "scission of one of its C–H bonds", "equation": "Ru(EtCp)₂ → C₁₄H₁₇Ru* + H*, by C–H scission", "outcome": "DFT converged a saddle, which in the learned potential leads from the whole precursor to the products.", "doubts": ["Some of these results are doubtful; see the notes after them."], "values": [{"quantity": "energy of the saddle, from the layer and the gas apart", "eV": {"r²SCAN+rVV10": 1.32, "optB88-vdW": 0.9, "rev-vdW-DF2": 1.34}, "agreement": "The slab's 3 methods with dispersion agree on the sign, and span 0.44 eV, or 33% of r²SCAN+rVV10's value."}, {"quantity": "barrier, from the bound precursor to the saddle", "eV": {"r²SCAN+rVV10": 2.36, "optB88-vdW": 2.17, "rev-vdW-DF2": 2.25}, "agreement": "The slab's 3 methods with dispersion span 0.19 eV, or 8% of r²SCAN+rVV10's value."}, {"quantity": "that top less the same reaction's on the clean face, each from its own reactants apart, in its own cell and at its own best site, which needn't be the same one", "eV": {"r²SCAN+rVV10": 4.82, "optB88-vdW": 4.04, "rev-vdW-DF2": 4.61}, "agreement": "The slab's 3 methods with dispersion agree on the sign, and span 0.78 eV, or 16% of r²SCAN+rVV10's value."}, {"quantity": "reaction energy with all the products on the surface, from the layer and the gas apart", "eV": {"r²SCAN+rVV10": 0.95, "optB88-vdW": 0.53, "rev-vdW-DF2": 0.99}, "agreement": "The slab's 3 methods with dispersion agree on the sign, and span 0.46 eV, or 48% of r²SCAN+rVV10's value."}], "notes": ["In optB88-vdW the atoms' moments differ much from r²SCAN+rVV10's in the reaction's top, the products on the surface and the layer alone.", "In rev-vdW-DF2 the atoms' moments differ much from r²SCAN+rVV10's in the reaction's top, the products on the surface and the layer alone."], "states": [{"state": "the reaction's top", "energy_eV": 1.32, "lengths_Å": {"C108–H115": 1.53, "H115–Ru63": 1.71, "C108–Ru63": 2.32}, "height_of_its_Ru_above_the_undisturbed_layer's_highest_heavy_atom_Å": 1.4, "bonded_neighbours_Å": {"Ru63": "H115 1.71, N65 2.09, C108 2.32, 8 Ru at 2.64 to 2.78", "C108": "H117 1.09, H116 1.09, C107 1.52, Ru63 2.32", "H115": "Ru63 1.71"}, "bader_charges_e": {"Ru63": 0.3, "C108": -0.17, "H115": -0.06}, "moments_muB": {"cell": 0.65, "Ru63": 0.02, "C108": 0.0, "H115": 0.0}, "work_function_eV": 3.38, "dipole_e_Å": 0.77}, {"state": "the products on the surface", "energy_eV": 0.95, "lengths_Å": {"C108–H115": 2.25, "H115–Ru63": 1.85, "C108–Ru63": 2.18}, "height_of_its_Ru_above_the_undisturbed_layer's_highest_heavy_atom_Å": 1.4, "bonded_neighbours_Å": {"Ru63": "H115 1.85, N65 2.09, C108 2.18, 8 Ru at 2.65 to 2.79", "C108": "H117 1.09, H116 1.09, C107 1.53, Ru63 2.18", "H115": "Ru61 1.80, Ru63 1.85, Ru50 1.88"}, "bader_charges_e": {"Ru63": 0.39, "C108": -0.15, "H115": -0.23}, "moments_muB": {"cell": 0.77, "Ru63": 0.03, "C108": 0.0, "H115": 0.0}, "work_function_eV": 3.5, "dipole_e_Å": 0.7}], "positions_Å": {"the reaction's top": "Ru63 2.64 7.48 13.87; Ru104 2.51 6.74 19.99; C105 1.64 5.78 18.25; C106 2.37 6.95 17.82; C107 1.79 8.14 17.11; C108 2.55 8.62 15.88; C109 3.74 6.75 18.18; C110 3.86 5.48 18.82; C111 2.56 4.88 18.86; H112 0.58 5.63 18.12; H113 0.75 7.92 16.87; H114 1.77 8.98 17.81; H115 1.51 8.37 14.79; H116 3.62 8.44 15.98; H117 2.41 9.69 15.75; H118 4.54 7.45 18.01; H119 4.77 5.05 19.20; H120 2.32 3.91 19.26; C121 2.25 6.47 22.13; C122 3.34 7.37 21.91; C123 4.75 7.17 22.40; C124 5.79 7.93 21.59; C125 2.82 8.51 21.22; C126 1.42 8.32 21.01; C127 1.06 7.05 21.58; H128 2.31 5.52 22.63; H129 4.80 7.47 23.45; H130 4.97 6.10 22.38; H131 5.64 9.01 21.69; H132 5.73 7.67 20.53; H133 6.80 7.71 21.95; H134 3.39 9.37 20.90; H135 0.76 9.00 20.51; H136 0.08 6.61 21.58"}, "notes_on_the_results": {"doubts": ["The search moved inhibitors by up to 2.1 Å across the face, and the energies include that. No barrier to those moves was calculated, so the layer may block more than this shows."]}}, {"sort": "scission of its Ru–EtCp bond", "equation": "Ru(EtCp)₂ → Ru(EtCp)* + EtCp*"}, {"sort": "an attack at the inhibitor's own N–H", "equation": "[C₆H₅N]H* + Ru(EtCp)₂ → [C₆H₅N]Ru(EtCp)* + EtCpH"}], "rates": {"celsius": [150, 250, 350], "gas_pressure_Pa": 10, "log10_collisions_with_a_site_per_second": [4.2, 4.1, 4.1], "the_whole_molecule": {"vibrations": "estimated", "entropy_of_adsorption_J_per_mol_K_at_250_C_and_1_bar": -198, "desorption": {"log10_prefactor_per_second_at_250_C": 18.2, "arrhenius_activation_energy_eV_at_250_C": {"r²SCAN+rVV10": 0.93, "rev-vdW-DF2": 0.8, "optB88-vdW": 1.16}, "log10_rate_constant_per_second": {"r²SCAN+rVV10": [7.1, 9.3, 10.7], "rev-vdW-DF2": [8.7, 10.5, 11.7], "optB88-vdW": [4.4, 7.1, 8.8], "spread": [4.3, 3.4, 2.9]}}, "log10_share_of_sites_taken_if_it_did_not_react": {"r²SCAN+rVV10": [-2.9, -5.1, -6.6], "rev-vdW-DF2": [-4.5, -6.4, -7.6], "optB88-vdW": [-0.4, -2.9, -4.7], "spread": [4.1, 3.5, 2.9]}}, "reactions": [{"equation": "Ru(EtCp)₂ → C₁₄H₁₇Ru* + H*, by C–H scission", "note": "By r²SCAN+rVV10 at 150 °C its H could return within a second, so its rate holds only if that H is carried off.", "vibrations": "estimated", "over_its_transition_state_from_the_bound_molecule": {"log10_prefactor_per_second_at_250_C": 13.0, "arrhenius_activation_energy_eV_at_250_C": {"r²SCAN+rVV10": 2.07, "rev-vdW-DF2": 1.96, "optB88-vdW": 1.88}, "log10_rate_constant_per_second": {"r²SCAN+rVV10": [-11.6, -6.9, -3.7], "rev-vdW-DF2": [-10.3, -5.8, -2.8], "optB88-vdW": [-9.3, -5.1, -2.2], "spread": [2.3, 1.8, 1.5]}}, "log10_reverse_rate_constant_per_second": {"r²SCAN+rVV10": [8.6, 9.3, 9.8], "rev-vdW-DF2": [8.9, 9.5, 10.0], "optB88-vdW": [8.6, 9.3, 9.8], "spread": [0.3, 0.2, 0.2]}, "log10_chance_that_a_colliding_molecule_reacts_before_it_leaves": {"r²SCAN+rVV10": [-18.7, -16.2, -14.4], "rev-vdW-DF2": [-18.9, -16.4, -14.5], "optB88-vdW": [-13.7, -12.1, -11.0], "spread": [5.2, 4.3, 3.5]}, "log10_rate_per_site_per_second_if_it_were_the_only_reaction": {"r²SCAN+rVV10": [-14.6, -12.1, -10.3], "rev-vdW-DF2": [-14.8, -12.2, -10.4], "optB88-vdW": [-9.8, -8.0, -6.9], "spread": [5.0, 4.2, 3.5]}}, {"equation": "Ru(EtCp)₂ → Ru(EtCp)* + EtCp*"}, {"equation": "[C₆H₅N]H* + Ru(EtCp)₂ → [C₆H₅N]Ru(EtCp)* + EtCpH, where the inhibitor's group is in square brackets", "vibrations": "estimated", "over_its_transition_state_from_the_bound_molecule": {"log10_prefactor_per_second_at_250_C": 13.7, "log10_rate_constant_per_second": {"r²SCAN+rVV10": [-24.5, -17.2, -12.2], "rev-vdW-DF2": [-23.2, -16.1, -11.3], "optB88-vdW": [-22.9, -15.9, -11.1], "spread": [1.6, 1.3, 1.1]}}, "log10_rate_per_site_per_second_if_it_were_the_only_reaction": {"r²SCAN+rVV10": [-29.0, -23.6, -19.9], "rev-vdW-DF2": [-29.1, -23.7, -20.0], "optB88-vdW": [-23.9, -19.3, -16.3], "spread": [5.2, 4.4, 3.7]}}]}}, "on_the_layer_with_one_molecule_missing": {"the_layer_alone": {"room_above_the_roomiest_site_Å": 3.2, "moments_muB": {"cell": -0.08}, "work_function_eV": 3.55, "cell's_moment_by_method_muB": {"r²SCAN+rVV10": 0.1, "rev-vdW-DF2": 0.0, "optB88-vdW": 0.0}, "dipole_e_Å": 0.67}, "binding": {"doubts": ["Some of these results are doubtful; see the notes after them."], "value": {"quantity": "adsorption energy of the whole precursor, which is negative where it binds", "eV": {"r²SCAN+rVV10": -1.37, "optB88-vdW": -1.42, "rev-vdW-DF2": -1.11}, "agreement": "The slab's 3 methods with dispersion agree on the sign, and span 0.31 eV, or 23% of r²SCAN+rVV10's value."}, "held_by": "no bond or hydrogen bond, going by distances", "shortest_distances_Å": {"its H to the face's Ru": 2.41}, "height_of_its_Ru_above_the_undisturbed_layer's_highest_heavy_atom_Å": 2.6, "bader_charge_of_the_bound_molecule_e": -0.01, "notes": ["In optB88-vdW the atoms' moments differ much from r²SCAN+rVV10's in the bound precursor and the layer alone.", "In rev-vdW-DF2 the atoms' moments differ much from r²SCAN+rVV10's in the bound precursor and the layer alone."], "notes_on_the_results": {"doubts": ["The bound precursor comes within 2.7 Å of its periodic image, so its energy includes that contact."]}}, "reactions": [{"sort": "scission of one of its C–H bonds", "equation": "Ru(EtCp)₂ → C₁₄H₁₇Ru* + H*, by C–H scission", "outcome": "DFT converged a saddle, which in the learned potential leads from the whole precursor to the products. On the way in between the inhibitors, the potential found no hump that lay above both its own top of the reaction and a level 1.1 eV under the gas.", "values": [{"quantity": "energy of the saddle, from the layer and the gas apart", "eV": {"r²SCAN+rVV10": -0.95, "optB88-vdW": -0.76, "rev-vdW-DF2": -0.62}, "agreement": "The slab's 3 methods with dispersion agree on the sign, and span 0.33 eV, or 35% of r²SCAN+rVV10's value."}, {"quantity": "barrier, from the bound precursor to the saddle", "eV": {"r²SCAN+rVV10": 0.43, "optB88-vdW": 0.67, "rev-vdW-DF2": 0.5}, "agreement": "The slab's 3 methods with dispersion span 0.24 eV, or 56% of r²SCAN+rVV10's value."}, {"quantity": "that top less the same reaction's on the clean face, each from its own reactants apart, in its own cell and at its own best site, which needn't be the same one", "eV": {"r²SCAN+rVV10": 2.55, "optB88-vdW": 2.39, "rev-vdW-DF2": 2.66}, "agreement": "The slab's 3 methods with dispersion agree on the sign, and span 0.27 eV, or 11% of r²SCAN+rVV10's value."}, {"quantity": "reaction energy with all the products on the surface, from the layer and the gas apart", "eV": {"r²SCAN+rVV10": -1.54, "optB88-vdW": -1.32, "rev-vdW-DF2": -1.18}, "agreement": "The slab's 3 methods with dispersion agree on the sign, and span 0.36 eV, or 23% of r²SCAN+rVV10's value."}], "notes": ["In optB88-vdW the atoms' moments differ much from r²SCAN+rVV10's in the reaction's top, the products on the surface and the layer alone.", "In rev-vdW-DF2 the atoms' moments differ much from r²SCAN+rVV10's in the reaction's top, the products on the surface and the layer alone."], "states": [{"state": "the reaction's top", "energy_eV": -0.95, "lengths_Å": {"C97–H106": 1.51, "H106–Ru59": 1.64, "C97–Ru61": 2.45}, "height_of_its_Ru_above_the_undisturbed_layer's_highest_heavy_atom_Å": 2.0, "bonded_neighbours_Å": {"Ru59": "H106 1.64, C97 2.14, 8 Ru at 2.60 to 2.72", "Ru61": "C97 2.45, C98 2.46, 8 Ru at 2.57 to 2.68", "C97": "C96 1.45, C98 1.47, Ru59 2.14, Ru91 2.38, Ru61 2.45", "H106": "Ru59 1.64"}, "bader_charges_e": {"Ru59": 0.1, "Ru61": 0.12, "C97": -0.27, "H106": -0.03}, "moments_muB": {"cell": 0.0, "Ru59": 0.02, "Ru61": -0.05, "C97": 0.0, "H106": 0.0}, "work_function_eV": 3.07, "dipole_e_Å": 0.92}, {"state": "the products on the surface", "energy_eV": -1.54, "lengths_Å": {"C97–H106": 2.56, "H106–Ru59": 1.8, "C97–Ru61": 2.47}, "height_of_its_Ru_above_the_undisturbed_layer's_highest_heavy_atom_Å": 1.9, "bonded_neighbours_Å": {"Ru59": "H106 1.80, C97 2.11, 8 Ru at 2.59 to 2.75", "Ru61": "C98 2.45, C97 2.47, 8 Ru at 2.57 to 2.69", "C97": "C96 1.44, C98 1.47, Ru59 2.11, Ru91 2.34, Ru61 2.47", "H106": "Ru59 1.80, Ru54 1.87, Ru56 1.95"}, "bader_charges_e": {"Ru59": 0.22, "Ru61": 0.13, "C97": -0.32, "H106": -0.23}, "moments_muB": {"cell": -0.03, "Ru59": 0.03, "Ru61": -0.07, "C97": 0.0, "H106": 0.0}, "work_function_eV": 3.21, "dipole_e_Å": 0.85}], "positions_Å": {"the reaction's top": "Ru59 -2.65 7.44 13.77; Ru61 -0.05 7.51 13.69; Ru91 -1.72 8.07 17.87; C92 0.25 7.62 17.13; C93 -0.44 6.41 17.48; C94 -0.02 5.43 18.54; C95 1.05 5.97 19.48; C96 -1.59 6.32 16.62; C97 -1.57 7.36 15.61; C98 -0.44 8.21 16.02; H99 1.15 8.00 17.58; H100 -0.90 5.11 19.10; H101 0.37 4.52 18.07; H102 1.99 6.16 18.94; H103 1.27 5.25 20.27; H104 0.74 6.91 19.95; H105 -2.32 5.52 16.63; H106 -2.63 8.33 15.16; H107 -0.26 9.20 15.62; C108 -3.58 9.00 18.65; C109 -3.28 7.80 19.38; C110 -4.16 6.60 19.56; C111 -5.15 6.37 18.43; C112 -2.01 7.99 20.01; C113 -1.53 9.30 19.68; C114 -2.49 9.92 18.84; H115 -4.48 9.19 18.10; H116 -3.52 5.72 19.68; H117 -4.70 6.70 20.51; H118 -4.63 6.33 17.47; H119 -5.87 7.18 18.36; H120 -5.70 5.44 18.56; H121 -1.51 7.26 20.63; H122 -0.60 9.73 20.01; H123 -2.42 10.91 18.43"}}], "not_searched": ["No further reaction was searched, since in the learned potential the precursor reacts freely with the face itself."], "rates": {"celsius": [150, 250, 350], "gas_pressure_Pa": 10, "log10_collisions_with_a_site_per_second": [4.2, 4.1, 4.1], "the_whole_molecule": {"vibrations": "estimated", "entropy_of_adsorption_J_per_mol_K_at_250_C_and_1_bar": -198, "desorption": {"log10_prefactor_per_second_at_250_C": 18.2, "arrhenius_activation_energy_eV_at_250_C": {"r²SCAN+rVV10": 1.26, "rev-vdW-DF2": 1.0, "optB88-vdW": 1.31}, "log10_rate_constant_per_second": {"r²SCAN+rVV10": [3.2, 6.1, 8.0], "rev-vdW-DF2": [6.3, 8.6, 10.1], "optB88-vdW": [2.6, 5.6, 7.6], "spread": [3.7, 3.0, 2.5]}}, "log10_share_of_sites_taken_if_it_did_not_react": {"r²SCAN+rVV10": [0.0, -2.0, -3.9], "rev-vdW-DF2": [-2.1, -4.5, -6.0], "optB88-vdW": [0.0, -1.5, -3.5], "spread": [2.1, 3.0, 2.5]}}, "reactions": [{"equation": "Ru(EtCp)₂ → C₁₄H₁₇Ru* + H*, by C–H scission", "note": "By r²SCAN+rVV10 at 250 °C its H could return within a second, so its rate holds only if that H is carried off.", "vibrations": "estimated", "over_its_transition_state_from_the_bound_molecule": {"log10_prefactor_per_second_at_250_C": 13.0, "arrhenius_activation_energy_eV_at_250_C": {"r²SCAN+rVV10": 0.18, "rev-vdW-DF2": 0.25, "optB88-vdW": 0.42}, "log10_rate_constant_per_second": {"r²SCAN+rVV10": [10.9, 11.3, 11.6], "rev-vdW-DF2": [10.1, 10.6, 11.0], "optB88-vdW": [8.0, 9.0, 9.6], "spread": [2.9, 2.3, 2.0]}}, "log10_reverse_rate_constant_per_second": {"r²SCAN+rVV10": [6.0, 7.3, 8.1], "rev-vdW-DF2": [6.4, 7.6, 8.4], "optB88-vdW": [6.4, 7.6, 8.4], "spread": [0.4, 0.3, 0.3]}, "log10_chance_that_a_colliding_molecule_reacts_before_it_leaves": {"r²SCAN+rVV10": [0.0, 0.0, 0.0], "rev-vdW-DF2": [0.0, 0.0, -0.1], "optB88-vdW": [0.0, 0.0, 0.0], "spread": [0.0, 0.0, 0.1]}, "log10_rate_per_site_per_second": {"r²SCAN+rVV10": [4.2, 4.1, 4.1], "rev-vdW-DF2": [4.2, 4.1, 4.0], "optB88-vdW": [4.2, 4.1, 4.1], "spread": [0.0, 0.0, 0.1]}}]}}, "notes_on_the_results": {"doubts": ["In r²SCAN+rVV10 this slab is slightly lower with weak magnetic moments, which are probably an artefact of the functional."]}, "run_times": ["annealing of the layer with the learned potential PET-MAD and D3(BJ), 2 runs (90 to 103 atoms): 219 to 256 s each on 16 vCPUs (AMD EPYC, Intel Xeon).", "search for the precursor's poses on the layer with the learned potential PET-MAD and D3(BJ), 2 runs (123 to 136 atoms): 529 to 656 s each on 16 vCPUs (AMD EPYC, Intel Xeon).", "search for the precursor's reaction in the layer with the learned potential PET-MAD and D3(BJ), 4 runs (123 to 136 atoms): 1,404 to 3,083 s each on 16 vCPUs (AMD EPYC).", "r²SCAN+rVV10 relaxation of a molecule in the DFT code, with the learned potential PET-MAD choosing the steps (33 atoms): 253 s on 16 vCPUs (AMD EPYC).", "r²SCAN+rVV10 single point of a molecule in the DFT code, with a search for lower electronic states (33 atoms): 33 s on 16 vCPUs (AMD EPYC).", "r²SCAN+rVV10 relaxation, with the learned potential PET-MAD choosing the steps, 10 runs (103 to 136 atoms): 447 to 1,939 s each on 32 vCPUs (AMD EPYC, Intel Xeon).", "anneals by molecular dynamics, and relaxations with a learned potential, and not DFT, 7 runs (123 to 136 atoms): 44 to 162 s each on one shared H100.", "r²SCAN+rVV10 single point, with a search for lower electronic states, 12 runs (90 to 136 atoms): 737 to 1,947 s each on 32 vCPUs (AMD EPYC, Intel Xeon).", "r²SCAN+rVV10 search for a saddle in the DFT code, with the learned potential PET-MAD choosing the steps, 5 runs (123 to 136 atoms): 718 to 1,423 s each on 32 vCPUs (AMD EPYC, Intel Xeon).", "r²SCAN+rVV10 held relaxation, with the learned potential PET-MAD choosing the steps (136 atoms): 957 s on 32 vCPUs (AMD EPYC).", "r²SCAN+rVV10 relaxation of a molecule in the DFT code, with the learned potential PET-MAD choosing the steps (17 atoms): 179 s on 8 vCPUs (Intel Xeon).", "r²SCAN+rVV10 single point of a molecule in the DFT code, with a search for lower electronic states (17 atoms): 286 s on 8 vCPUs (Intel Xeon).", "rev-vdW-DF2 single point, with a search for lower electronic states, 12 runs (90 to 136 atoms): 219 to 357 s each on 32 vCPUs (AMD EPYC, Intel Xeon).", "optB88-vdW single point, with a search for lower electronic states, 12 runs (90 to 136 atoms): 233 to 540 s each on 32 vCPUs (AMD EPYC, Intel Xeon).", "rev-vdW-DF2 single point of a molecule in the DFT code, with a search for lower electronic states (33 atoms): 31 s on 16 vCPUs (Intel Xeon).", "optB88-vdW single point of a molecule in the DFT code, with a search for lower electronic states (33 atoms): 23 s on 16 vCPUs (AMD EPYC).", "rev-vdW-DF2 single point of a molecule in the DFT code, with a search for lower electronic states (17 atoms): 34 s on 8 vCPUs (Intel Xeon).", "optB88-vdW single point of a molecule in the DFT code, with a search for lower electronic states (17 atoms): 35 s on 8 vCPUs (Intel Xeon).", "r²SCAN+rVV10 relaxation, with the learned potential PET-MAD choosing the steps (90 atoms): 791 s on 16 vCPUs (Intel Xeon)."]}